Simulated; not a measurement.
{"formula": "Sr2Au", "space_group": "C2/m", "property": "one free layer's structure and bands, and the energy to peel it off the crystal", "method": {"name": "r²SCAN+rVV10", "program": "dft", "known_error": "Layers with moments or a Hubbard U are all but untested against measurement, and in our tests of r²SCAN+rVV10 on others its exfoliation energies lay within the wide scatter of measurements for three crystals and 35% under the one measurement for a fourth, and of gapless layers only graphene has been compared, whose work function it put 0.3 eV too low."}, "notes": ["The layer's values leave out spin–orbit coupling.", "r²SCAN can give a metal moments that the real one lacks, so the layer's may be false, and so may the bands that it has with them.", "The layer was relaxed with about 14 Å of vacuum between its images, keeping its symmetry, and wasn't tested for distortions or unstable vibrations. Its cell is converged to about 0.3% by its stress, with any steps made between relaxations in fixed cells.", "The space group and the ground state are the bulk crystal's, as are the sizes of the errors in the later notes, though their warnings about the method hold for the layer too."], "caution": "Some of these results are doubtful; see the notes after them.", "values": {"exfoliation_energy_meV_per_Å2": 48.8, "exfoliation_energy_meV_per_atom": 259, "layer_band_gap_eV": 0.0, "layer_states_at_fermi_level_per_eV_per_atom": 0.64, "layer_work_function_eV": 3.07, "layer_magnetic_order": "ferromagnetic", "layer_net_moment_μB_per_formula_unit": 0.25, "layer_thickness_between_outermost_nuclei_Å": 3.67, "layer_strain_when_freed_percent": {"least": -0.1, "greatest": 0.3}, "layer_spacing_in_the_crystal_Å": 7.05, "shortest_contact_between_layers_Å": 4.28}, "structure": {"free_layer": {"layer_group_in_its_standard_setting": "c2/m11", "cell": {"a": 4.205, "b": 7.881, "gamma": 105.48}, "columns": ["element", "x", "y", "height_Å"], "atoms": [["Sr", 0.5335, 0.0669, -1.833], ["Sr", 0.2733, 0.5466, -1.629], ["Sr", 0.7267, 0.4534, 1.629], ["Sr", 0.4665, 0.9331, 1.833], ["Au", 0.8996, 0.7992, -0.298], ["Au", 0.1004, 0.2008, 0.298]], "relaxed_in": "r²SCAN+rVV10"}, "bulk_crystal": {"cell": {"a": 14.365, "b": 4.208, "c": 9.395, "beta": 127.68}, "sites": [["Sr", "4i", 0.0787, 0, 0.3893], ["Sr", "4i", 0.3239, 0, 0.9157], ["Au", "4i", 0.3834, 0, 0.3112]], "relaxed_in": "r²SCAN+rVV10", "starting_structure": "a calculated one from the Alexandria database"}}, "ground_state": {"method": "r²SCAN+rVV10", "program": "dft", "energy_above_hull_meV_per_atom": 19, "magnetic_order": "none"}, "notes_on_the_results": {"notes": ["Those differ slightly, which adds to the error of any difference between the runs, and can by itself fail a check.", "Unlike the crystal, the free layer has moments, from a start with parallel spins, which alone was tried.", "The shortest contact between the crystal's layers is Sr–Sr, which may be partly a chemical bond, unlike those in the van der Waals crystals of our tests.", "The remaining notes are on the crystal's structure and ground state.", "Another structure of this formula, one built by analogy with a form of SrCaAu, in space group Pbca, lies 15 meV per atom below the crystal."]}, "run_times": {"this_property": ["r²SCAN+rVV10 single point, 8 runs (6 atoms, 910 k-points): 25 to 30 s each on 16 vCPUs (AMD EPYC), summing to 3.6 min.", "r²SCAN+rVV10 single point (6 atoms, 91 k-points, cell with vacuum): 75 s on 4 vCPUs (AMD EPYC).", "r²SCAN+rVV10 single point, 3 runs (6 atoms, 91 k-points, spin-polarised, cell with vacuum): 81 s to 1.9 min each on 16 vCPUs (AMD EPYC), summing to 4.8 min.", "r²SCAN+rVV10 relaxation in a fixed cell, 5 runs (6 atoms, 91 k-points, spin-polarised, cell with vacuum): from 2.0 min (2 steps) to 3.5 min (4 steps) on 16 vCPUs (AMD EPYC), summing to 13 min.", "r²SCAN+rVV10 single point with band energies (6 atoms, 91 k-points, bands at 125 k-points, spin-polarised, cell with vacuum): 97 s on 16 vCPUs (AMD EPYC).", "Together these used 6.2 vCPU-hours."]}}